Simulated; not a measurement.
{"formula": "YAl3N4", "space_group": "Cm", "property": "point defect", "of": {"defect": "interstitial Co"}, "method": {"name": "HSE06 supercell at one k-point, with the atoms relaxed from where r²SCAN left them after a search in PBEsol, and corrected for its size", "program": "VASP 6.6.1, with our DFT code for the band gap and the permittivities, and pydefect 0.10.1 for the correction", "known_error": "Twelve levels of V to Ni in five semiconductors, none an oxide or halide, lay 0.2 eV too near the valence band on average and up to 0.75; those tests had no relaxation in the hybrid. This method failed a later check on impurities of many sorts, though it would have passed without the cases in Ge. It missed 11 of 52 measured levels, and we allowed at most a fifth. With each missed one put at a band edge, it was off by 17% of the gap on average, and a guess of mid-gap by 24%. That leaves out 54 more, which it hadn't settled or hadn't been run for. Of the 33 in hosts other than Ge it missed 2, and was off by 9%, against that guess's 24%."}, "notes": ["Charges from +3 to −3 were calculated, in a supercell of 72 atoms whose images lie 9.8 Å apart. There, at one mean-value k-point, away from Γ, VASP relaxed 84 defect structures with PBEsol, and then, with r²SCAN, the best at each charge that the defect held. A relaxation stops, often at its first step in the second functional, once it is predicted to gain under 4 meV more in the first or 8 meV in the second, and that gain is counted. One that runs out of steps may have up to 50 meV left. The size correction (after Kumagai and Oba) uses a static permittivity of 9.6 to 11.5 by axis.", "Only its likeliest places were calculated, so a lower one may have been missed.", "The remaining notes are on the crystal's structure and ground state.", "The gap in r²SCAN is typically 20 to 30% too narrow, by our tests."], "caution": "Some of these results are doubtful; see the notes after them.", "structure": {"cell": {"a": 11.845, "b": 3.27, "c": 5.734, "beta": 118.32}, "sites": [["Y", "2a", 0, 0, 0], ["Al", "2a", 0.236, 0, 0.8851], ["Al", "2a", 0.4981, 0, 0.4855], ["Al", "2a", 0.7509, 0, 0.4139], ["N", "2a", 0.0531, 0, 0.6809], ["N", "2a", 0.3038, 0, 0.2897], ["N", "2a", 0.5733, 0, 0.2668], ["N", "2a", 0.7878, 0, 0.784]], "relaxed_in": "r²SCAN", "starting_structure": "an ordered model of a disordered alloy, made by putting other elements into a structure from the Materials Project or the Crystallography Open Database and relaxing it with the learned potential PET-OMat"}, "values": {"stable_charges": null, "transition_levels": null}, "ground_state": {"method": "r²SCAN", "program": "our DFT code", "energy_above_hull_meV_per_atom": 276, "magnetic_order": "none"}, "notes_on_the_results": {"notes": ["The defect's levels aren't settled, since at a charge of −3 the whole cell rearranged. Started from the same rearrangement, the perfect supercell gains nothing that matters in PBEsol, so the rearrangement is the defect's own, and reaches too far for this cell. The study goes on without counting those runs of the defect, so none of the numbers below is settled.", "VASP then relaxed the perfect cell and eight of the defect's structures in HSE06, on the same lattice. The perfect cell's atoms moved by up to 0.01 Å, which gained 0.02 eV, and the defect's structures were given the same moves beforehand. The valence-band top is the perfect cell's highest level, moved by r²SCAN's step from its k-point to the true top. The gap of 3.74 eV is HSE06's by our DFT code on r²SCAN's structure, plus the 0.03 eV by which relaxing widened it at the cell's k-point.", "Its levels in HSE06 aren't settled, since not every run finished soundly.", "Counting from the valence-band top, the study from r²SCAN's energies, in HSE06's gap of 3.71 eV on r²SCAN's structure, has (+3/+2) at 1.09 eV; (+2/+1) at 1.85 eV; (+1/0) at 2.22 eV; (0/−1) at 3.03 eV; (−1/−2) at 3.55 eV.", "These further numbers aren't settled. Another state at a charge of −3 isn't counted, since the whole cell rearranged before the hybrid's own relaxation. If it is counted, then by HSE06's own states, at +3, +2, +1, 0, −1 and −3, (+3/+2) lies 0.71 eV above the valence-band top, (+2/+1) lies 1.65 eV above the valence-band top, (+1/0) lies 1.32 eV below the conduction-band bottom, (0/−1) lies 0.35 eV below the conduction-band bottom and (−1/−3) lies 0.22 eV below the conduction-band bottom.", "No functional gave this defect settled charges or levels, so there are none to compare."]}, "run_times": {"this_property": ["Our DFT code, r²SCAN single point (8 atoms, 96 k-points): 4 s on 4 vCPUs (AMD EPYC).", "Our DFT code, HSE06 single point with band energies (8 atoms, 108 k-points, bands at 3 k-points): 39 s on 16 vCPUs (AMD EPYC).", "Our DFT code, r²SCAN single point with band energies (8 atoms, 225 k-points, bands at 4 k-points): 8 s on 4 vCPUs (AMD EPYC).", "Our DFT code, r²SCAN DFPT Γ-point phonons, permittivity and Born charges with their ground state (8 atoms, 96 k-points, further k-points of its own for the field's response): 10 s on 16 vCPUs (AMD EPYC).", "pydefect, finite-size charge corrections, 94 runs: 2 to 3 s each on 4 vCPUs (AMD EPYC), summing to 4.0 min.", "Its runs, timed or not, include those on the perfect crystal, and the semilocal search for the defect's structures."]}}